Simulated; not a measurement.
{"material": "Cr(110) on TaSi₂(11−21) (C40 structure)", "family": "metal films on ceramics with which they would react", "design": {"metal": "Cr(110)", "substrate": "TaSi2(11-21)"}, "interface": "Cr(110) on TaSi₂(11−21) (C40 structure)", "metal_structure": "bcc", "model": "A clean film on a clean face, at 0 K. It is strained to a common cell with at least six of its atoms to a layer, and never to a smaller one or a multiple of that, even where the two lattices match, so it usually meets the face at many different sites. The work of adhesion is the work to part them, or twice the metal's surface energy if that is less. The contact angle follows from it by the Young–Dupré equation.", "method": "r²SCAN+rVV10 with PAW at 450 eV, in our DFT code. The learned potential PET-MAD searched for the face's reconstruction and the film's placing, and DFT relaxed the lowest that it found, with the ceramic's lower half held and the film's outer layers rigid. There is no dipole correction. Each material's crystal and surface energy, and an insulator's band edges, were calculated once beforehand, and aren't among this design's timed runs.", "check_against_measurements": {"summary": "This method failed its check. On 45 pairs that would react, changes in the work of adhesion were 1.3 J/m² from those of liquid drops, mostly read at second hand, where 0.45 was allowed and predicting none gives 0.94. Under half of the large changes had the right sign. The drops' works were divided by 0.78, for temperature. A real drop lies on the products of its reaction, while this film lies on the unreacted crystal. The angle was not scored, and the height and any barrier are unchecked.", "properties": {}}, "known_limit": "The work to part is the strained film's, while the metal's surface energy is the unstrained one. The contact angle, the cap on the work of adhesion and any interface energy therefore mix the two, and may be biased where the strain changes the film's area by over 5%, as it does in this cell. The size of that bias wasn't calculated.", "warnings": ["This method makes chromium far too magnetic, with 2.4 to 2.8 μB inside test films and a lattice constant of 2.945 Å in our DFT code, and 2.7 μB and 2.950 Å for the crystal in VASP, against a measured 0.62 μB and 2.884 Å (as quoted by Harris-Lee et al. 2021, arXiv:2103.02532). Held nonmagnetic, in cells of other strains, its surface energy was a quarter higher, and its work to part about 0.1 J/m² higher on three oxides and 1.0 higher on one nitride. So its values needn't be real chromium's.", "The pair was screened for reactions by a potential with no spin, which can miss this metal's."], "work_of_adhesion_J_per_m2": 4.14, "work_to_part_J_per_m2": 4.14, "work_to_part_before_sides_relax_J_per_m2": 4.46, "work_to_part_by_PET_MAD_J_per_m2": 4.5, "given_back_as_sides_relax_J_per_m2": {"film": 0.14, "ceramic": 0.17}, "contact_angle_degrees": 71, "metal_surface_energy_J_per_m2": 3.13, "ceramic_surface_energy_mean_of_both_faces_J_per_m2": 2.35, "first_layer_above_highest_ceramic_atom_angstrom": 1.92, "first_layer_to_nearest_ceramic_atom": {"Cr–Si": {"least_angstrom": 2.38, "mean_angstrom": 2.63, "film_atoms": 20, "film_atoms_near_the_least": 16, "near_means_within_angstrom": 0.35}, "Cr–Ta": {"least_angstrom": 2.45, "mean_angstrom": 3.06, "film_atoms": 20, "film_atoms_near_the_least": 7, "near_means_within_angstrom": 0.35}}, "in_the_top_angstrom_of_a_cell_of_the_bare_face": "6 Si and 3 Ta", "area_angstrom2": 115.2, "film_principal_strains": [-0.0199, -0.042], "angle_as_laid_between_film_shortest_in_plane_bond_and_face_shortest_repeat_degrees": 25.8, "k_mesh": [3, 2, 1], "crystals": ["TaSi₂ is indexed in P6422, with a = 4.767 Å, c = 6.556 Å, as DFT relaxed it. It started from the Crystallography Open Database's entry 1532207, which PET-MAD relaxed first."], "structure_relaxed_by_PET_MAD": {"cell_angstrom": [[8.105, 0.0, 0.0], [-0.304, 14.21, 0.0], [0.0, 0.0, 26.405]], "elements": ["Si", "Si", "Ta", "Ta", "Si", "Si", "Ta", "Ta", "Si", "Si", "Si", "Si", "Si", "Si", "Ta", "Ta", "Si", "Si", "Si", "Si", "Ta", "Ta", "Si", "Si", "Ta", "Ta", "Si", "Si", "Si", "Si", "Si", "Si", "Ta", "Ta", "Si", "Si", "Si", "Si", "Ta", "Ta", "Si", "Si", "Ta", "Ta", "Si", "Si", "Si", "Si", "Si", "Si", "Ta", "Ta", "Si", "Si", "Si", "Si", "Ta", "Ta", "Si", "Si", "Ta", "Ta", "Si", "Si", "Si", "Si", "Si", "Si", "Ta", "Ta", "Si", "Si", "Cr", "Cr", "Cr", "Cr", "Cr", "Cr", "Cr", "Cr", "Cr", "Cr", "Cr", "Cr", "Cr", "Cr", "Cr", "Cr", "Cr", "Cr", "Cr", "Cr", "Cr", "Cr", "Cr", "Cr", "Cr", "Cr", "Cr", "Cr", "Cr", "Cr", "Cr", "Cr", "Cr", "Cr", "Cr", "Cr", "Cr", "Cr", "Cr", "Cr", "Cr", "Cr", "Cr", "Cr", "Cr", "Cr", "Cr", "Cr", "Cr", "Cr", "Cr", "Cr", "Cr", "Cr", "Cr", "Cr", "Cr", "Cr", "Cr", "Cr", "Cr", "Cr", "Cr", "Cr", "Cr", "Cr", "Cr", "Cr", "Cr", "Cr", "Cr", "Cr", "Cr", "Cr", "Cr", "Cr", "Cr", "Cr", "Cr", "Cr"], "positions_angstrom": [[6.675, 4.74, 5.5], [2.47, 11.846, 5.5], [0.03, 2.428, 5.718], [3.931, 9.533, 5.718], [1.453, 0.162, 5.658], [5.353, 7.267, 5.658], [1.06, 5.326, 5.982], [4.961, 12.43, 5.982], [3.996, 0.518, 5.812], [7.897, 7.623, 5.812], [2.499, 3.129, 5.872], [6.399, 10.234, 5.872], [5.675, 2.537, 6.167], [1.47, 9.642, 6.167], [4.274, 4.926, 6.389], [0.069, 12.031, 6.389], [7.098, 0.098, 6.205], [2.894, 7.203, 6.205], [1.434, 1.582, 7.733], [5.334, 8.687, 7.733], [6.715, 6.362, 7.795], [2.51, 13.466, 7.795], [-0.016, 4.035, 7.862], [3.884, 11.14, 7.862], [3.928, 2.273, 8.046], [7.829, 9.378, 8.046], [1.133, 6.946, 8.087], [5.033, 14.051, 8.087], [2.431, 4.708, 8.165], [6.332, 11.813, 8.165], [4.202, 6.522, 8.469], [-0.003, 13.627, 8.469], [7.039, 1.767, 8.523], [2.834, 8.872, 8.523], [5.671, 4.117, 8.577], [1.466, 11.222, 8.577], [-0.004, 5.586, 9.988], [3.937, 12.693, 9.987], [1.394, 3.232, 10.067], [5.33, 10.325, 10.022], [2.845, 0.929, 10.062], [6.735, 7.998, 10.032], [2.45, 6.238, 10.451], [6.38, 13.311, 10.447], [3.882, 3.818, 10.402], [7.822, 10.959, 10.391], [5.269, 1.568, 10.35], [1.054, 8.656, 10.365], [6.998, 3.414, 10.692], [2.802, 10.51, 10.648], [5.604, 5.735, 10.749], [1.458, 12.838, 10.736], [0.394, 0.941, 10.748], [4.269, 8.052, 10.754], [2.828, 2.447, 12.448], [6.778, 9.498, 12.099], [4.247, 0.254, 12.309], [0.025, 7.224, 12.29], [1.383, 4.889, 12.391], [5.365, 12.193, 12.678], [5.304, 3.117, 12.588], [1.093, 10.194, 12.604], [3.719, 5.391, 12.632], [-0.22, 12.446, 12.874], [6.846, 0.595, 12.539], [2.501, 7.949, 12.842], [1.637, 0.154, 12.787], [5.561, 7.392, 12.881], [0.303, 2.601, 12.882], [4.301, 9.738, 12.732], [6.803, 5.112, 13.03], [3.017, 12.027, 12.851], [8.56, 2.501, 15.261], [12.536, 2.313, 14.853], [8.579, 5.239, 14.727], [12.738, 5.24, 14.813], [8.59, 8.184, 14.786], [12.464, 8.105, 14.843], [8.342, 11.074, 14.928], [12.488, 11.024, 14.89], [8.151, 13.991, 14.762], [12.342, 13.673, 14.797], [10.553, 1.113, 14.796], [6.419, 1.101, 14.768], [10.676, 3.878, 14.522], [6.563, 3.808, 14.966], [10.53, 6.624, 14.811], [6.586, 6.695, 14.91], [10.494, 9.567, 14.905], [6.547, 9.521, 14.614], [10.244, 12.457, 14.947], [6.347, 12.424, 14.919], [10.632, 2.476, 16.85], [6.471, 2.452, 16.873], [10.574, 5.298, 16.761], [6.543, 5.3, 16.841], [10.496, 8.132, 16.827], [6.466, 8.145, 16.758], [10.417, 11.001, 16.812], [6.361, 10.972, 16.824], [10.304, 13.852, 16.804], [6.266, 13.821, 16.83], [8.566, 1.029, 16.898], [12.613, 1.018, 16.821], [8.591, 3.925, 16.893], [12.569, 3.88, 16.798], [8.538, 6.731, 16.826], [12.56, 6.718, 16.806], [8.422, 9.572, 16.817], [12.534, 9.558, 16.784], [8.319, 12.422, 16.882], [12.394, 12.399, 16.83], [8.573, 2.459, 18.822], [12.626, 2.459, 18.822], [8.512, 5.301, 18.822], [12.565, 5.301, 18.822], [8.452, 8.143, 18.822], [12.504, 8.143, 18.822], [8.391, 10.985, 18.822], [12.444, 10.985, 18.822], [8.33, 13.827, 18.822], [12.383, 13.827, 18.822], [10.63, 1.038, 18.822], [6.577, 1.038, 18.822], [10.569, 3.88, 18.822], [6.517, 3.88, 18.822], [10.508, 6.722, 18.822], [6.456, 6.722, 18.822], [10.448, 9.564, 18.822], [6.395, 9.564, 18.822], [10.387, 12.406, 18.822], [6.334, 12.406, 18.822], [10.6, 2.459, 20.905], [6.547, 2.459, 20.905], [10.539, 5.301, 20.905], [6.486, 5.301, 20.905], [10.478, 8.143, 20.905], [6.425, 8.143, 20.905], [10.417, 10.985, 20.905], [6.364, 10.985, 20.905], [10.356, 13.827, 20.905], [6.304, 13.827, 20.905], [8.604, 1.038, 20.905], [12.656, 1.038, 20.905], [8.543, 3.88, 20.905], [12.596, 3.88, 20.905], [8.482, 6.722, 20.905], [12.535, 6.722, 20.905], [8.421, 9.564, 20.905], [12.474, 9.564, 20.905], [8.36, 12.406, 20.905], [12.413, 12.406, 20.905]]}, "structure_relaxed_by_DFT": {"cell_angstrom": [[8.105, 0.0, 0.0], [-0.304, 14.21, 0.0], [0.0, 0.0, 26.405]], "elements": ["Si", "Si", "Ta", "Ta", "Si", "Si", "Ta", "Ta", "Si", "Si", "Si", "Si", "Si", "Si", "Ta", "Ta", "Si", "Si", "Si", "Si", "Ta", "Ta", "Si", "Si", "Ta", "Ta", "Si", "Si", "Si", "Si", "Si", "Si", "Ta", "Ta", "Si", "Si", "Si", "Si", "Ta", "Ta", "Si", "Si", "Ta", "Ta", "Si", "Si", "Si", "Si", "Si", "Si", "Ta", "Ta", "Si", "Si", "Si", "Si", "Ta", "Ta", "Si", "Si", "Ta", "Ta", "Si", "Si", "Si", "Si", "Si", "Si", "Ta", "Ta", "Si", "Si", "Cr", "Cr", "Cr", "Cr", "Cr", "Cr", "Cr", "Cr", "Cr", "Cr", "Cr", "Cr", "Cr", "Cr", "Cr", "Cr", "Cr", "Cr", "Cr", "Cr", "Cr", "Cr", "Cr", "Cr", "Cr", "Cr", "Cr", "Cr", "Cr", "Cr", "Cr", "Cr", "Cr", "Cr", "Cr", "Cr", "Cr", "Cr", "Cr", "Cr", "Cr", "Cr", "Cr", "Cr", "Cr", "Cr", "Cr", "Cr", "Cr", "Cr", "Cr", "Cr", "Cr", "Cr", "Cr", "Cr", "Cr", "Cr", "Cr", "Cr", "Cr", "Cr", "Cr", "Cr", "Cr", "Cr", "Cr", "Cr", "Cr", "Cr", "Cr", "Cr", "Cr", "Cr", "Cr", "Cr", "Cr", "Cr", "Cr", "Cr"], "positions_angstrom": [[6.675, 4.74, 5.5], [2.47, 11.846, 5.5], [0.03, 2.428, 5.718], [3.931, 9.533, 5.718], [1.453, 0.162, 5.658], [5.353, 7.267, 5.658], [1.06, 5.326, 5.982], [4.961, 12.43, 5.982], [3.996, 0.518, 5.812], [7.897, 7.623, 5.812], [2.499, 3.129, 5.872], [6.399, 10.234, 5.872], [5.675, 2.537, 6.167], [1.47, 9.642, 6.167], [4.274, 4.926, 6.389], [0.069, 12.031, 6.389], [7.098, 0.098, 6.205], [2.894, 7.203, 6.205], [1.434, 1.582, 7.733], [5.334, 8.687, 7.733], [6.715, 6.362, 7.795], [2.51, 13.466, 7.795], [-0.016, 4.035, 7.862], [3.884, 11.14, 7.862], [3.928, 2.273, 8.046], [7.829, 9.378, 8.046], [1.133, 6.946, 8.087], [5.033, 14.051, 8.087], [2.431, 4.708, 8.165], [6.332, 11.813, 8.165], [4.202, 6.522, 8.469], [-0.003, 13.627, 8.469], [7.039, 1.767, 8.523], [2.834, 8.872, 8.523], [5.671, 4.117, 8.577], [1.466, 11.222, 8.577], [-0.015, 5.579, 9.986], [3.93, 12.701, 9.988], [1.397, 3.242, 10.069], [5.345, 10.358, 10.062], [2.847, 0.918, 10.066], [6.73, 7.997, 10.048], [2.455, 6.221, 10.476], [6.388, 13.302, 10.457], [3.9, 3.793, 10.43], [7.846, 10.92, 10.407], [5.27, 1.575, 10.364], [1.052, 8.655, 10.391], [6.995, 3.396, 10.682], [2.814, 10.507, 10.654], [5.597, 5.735, 10.777], [1.448, 12.838, 10.761], [0.381, 0.951, 10.775], [4.265, 8.06, 10.763], [2.832, 2.428, 12.404], [6.791, 9.484, 12.179], [4.239, 0.193, 12.247], [0.019, 7.178, 12.257], [1.36, 4.854, 12.41], [5.39, 12.106, 12.638], [5.34, 3.073, 12.602], [1.133, 10.211, 12.61], [3.725, 5.413, 12.669], [-0.208, 12.459, 12.892], [6.792, 0.593, 12.589], [2.474, 7.95, 12.827], [1.631, 0.213, 12.812], [5.584, 7.438, 12.881], [0.293, 2.588, 12.865], [4.284, 9.718, 12.748], [6.862, 5.06, 13.026], [3.034, 12.034, 12.867], [8.572, 2.476, 15.31], [12.576, 2.398, 15.009], [8.568, 5.268, 14.86], [12.722, 5.249, 14.919], [8.574, 8.191, 14.862], [12.501, 8.087, 14.929], [8.354, 11.055, 15.0], [12.455, 11.017, 14.982], [8.218, 13.929, 14.896], [12.346, 13.744, 14.898], [10.588, 1.06, 14.918], [6.5, 1.126, 14.903], [10.624, 3.849, 14.623], [6.582, 3.818, 15.05], [10.564, 6.634, 14.897], [6.57, 6.716, 14.976], [10.496, 9.579, 15.011], [6.43, 9.566, 14.834], [10.268, 12.411, 15.049], [6.334, 12.434, 14.972], [10.628, 2.459, 17.088], [6.511, 2.449, 17.113], [10.575, 5.279, 16.998], [6.526, 5.294, 17.062], [10.506, 8.13, 17.043], [6.46, 8.142, 17.015], [10.414, 10.984, 17.072], [6.362, 10.981, 17.048], [10.333, 13.838, 17.048], [6.279, 13.833, 17.04], [8.586, 1.024, 17.108], [12.638, 1.016, 17.041], [8.576, 3.9, 17.106], [12.596, 3.873, 17.035], [8.532, 6.717, 17.022], [12.57, 6.705, 17.035], [8.429, 9.564, 17.042], [12.506, 9.552, 17.034], [8.33, 12.423, 17.078], [12.403, 12.4, 17.066], [8.58, 2.455, 19.16], [12.632, 2.455, 19.16], [8.519, 5.297, 19.16], [12.571, 5.297, 19.16], [8.458, 8.139, 19.16], [12.511, 8.139, 19.16], [8.397, 10.981, 19.16], [12.45, 10.981, 19.16], [8.336, 13.823, 19.16], [12.389, 13.823, 19.16], [10.636, 1.034, 19.16], [6.584, 1.034, 19.16], [10.576, 3.876, 19.16], [6.523, 3.876, 19.16], [10.515, 6.718, 19.16], [6.462, 6.718, 19.16], [10.454, 9.56, 19.16], [6.401, 9.56, 19.16], [10.393, 12.402, 19.16], [6.34, 12.402, 19.16], [10.606, 2.455, 21.243], [6.553, 2.455, 21.243], [10.545, 5.297, 21.243], [6.492, 5.297, 21.243], [10.484, 8.139, 21.243], [6.432, 8.139, 21.243], [10.423, 10.981, 21.243], [6.371, 10.981, 21.243], [10.363, 13.823, 21.243], [6.31, 13.823, 21.243], [8.61, 1.034, 21.243], [12.663, 1.034, 21.243], [8.549, 3.876, 21.243], [12.602, 3.876, 21.243], [8.488, 6.718, 21.243], [12.541, 6.718, 21.243], [8.428, 9.56, 21.243], [12.48, 9.56, 21.243], [8.367, 12.402, 21.243], [12.419, 12.402, 21.243]]}, "notes_on_the_results": {"warnings": ["By PET-MAD's energies of known phases, these two would react, by 0.23 eV an atom. This is their contact before any new phase has grown."]}, "run_times": ["search of a film's placings with PET-MAD (152 atoms): 183 s on 16 vCPUs (AMD EPYC).", "r²SCAN+rVV10 relaxation of a slab in our DFT code (152 atoms): 869 s on 60 vCPUs (Intel Xeon).", "r²SCAN+rVV10 relaxation of a slab in our DFT code, 5 runs (72 to 80 atoms): 50 to 687 s each on 16 vCPUs (AMD EPYC, Intel Xeon)."]}